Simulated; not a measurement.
{"formula": "Mg5TeSe4", "space_group": "P3m1", "property": "effective masses", "method": {"name": "r²SCAN+rVV10 without spin–orbit coupling or phonons, as the bare bands' conductivity masses, averaged over each edge's carriers at 300 K", "program": "The DFT code and BoltzTraP2 26.3.1", "known_error": "In our tests against HSE06 with spin–orbit coupling, r²SCAN's mean masses were 8% off for the electrons of 12 semiconductors and 13% off for the holes of nine, which were mostly too light."}, "notes": ["A carrier's mass is the harmonic mean over directions.", "The distance to the next band is the least at one k-point, among the states within 0.1 eV of the edge.", "Spin–orbit coupling on its heavy atoms can change the masses markedly.", "Spin–orbit coupling splits a degenerate valence top, and can make the holes' density-of-states mass lighter.", "Values are capped at 50 mₑ. A heavier mass is only rough, and the interpolation's noise can make it far too light.", "The remaining notes are on the crystal's structure and ground state.", "The gap in r²SCAN+rVV10 is typically 20 to 30% too narrow, by our tests.", "With spin–orbit coupling a gap in r²SCAN+rVV10 is usually too narrow, so it needn't be nearer the real one than the gap without."], "structure": {"cell": {"a": 4.278, "c": 34.588}, "sites": [["Mg", "1a", 0, 0, 0], ["Mg", "1a", 0, 0, 0.1933], ["Mg", "1a", 0, 0, 0.3869], ["Mg", "1a", 0, 0, 0.5804], ["Mg", "1a", 0, 0, 0.7903], ["Mg", "1b", "1/3", "2/3", 0.0966], ["Mg", "1b", "1/3", "2/3", 0.2901], ["Mg", "1b", "1/3", "2/3", 0.4837], ["Mg", "1b", "1/3", "2/3", 0.6772], ["Mg", "1b", "1/3", "2/3", 0.8869], ["Te", "1a", 0, 0, 0.7096], ["Te", "1a", 0, 0, 0.9193], ["Se", "1a", 0, 0, 0.119], ["Se", "1a", 0, 0, 0.3125], ["Se", "1a", 0, 0, 0.5061], ["Se", "1b", "1/3", "2/3", 0.0222], ["Se", "1b", "1/3", "2/3", 0.2158], ["Se", "1b", "1/3", "2/3", 0.4093], ["Se", "1b", "1/3", "2/3", 0.6029], ["Se", "1b", "1/3", "2/3", 0.8126]], "relaxed_in": "r²SCAN+rVV10", "starting_structure": "a calculated one from the Alexandria database"}, "values": {"electron_mass_mₑ": 0.26, "electron_masses_by_direction_mₑ": {"in the ab plane": 0.23, "along c": 0.35}, "electron_density_of_states_mass_mₑ": 0.24, "effective_density_of_conduction_states_at_300_K_per_cm3": 3e+18, "conduction_bottom_at": "Γ", "distance_to_the_next_conduction_band_eV": 0.18, "hole_mass_mₑ": 1.0, "hole_masses_by_direction_mₑ": {"in the ab plane": 0.7, "along c": "over 50"}, "hole_density_of_states_mass_mₑ": 1.4, "effective_density_of_valence_states_at_300_K_per_cm3": 4.3e+19, "valence_top_at": "Γ", "distance_to_the_next_valence_band_eV": 0.0}, "ground_state": {"method": "r²SCAN+rVV10", "program": "dft", "energy_above_hull_meV_per_atom": 31, "magnetic_order": "none"}, "notes_on_the_results": {"notes": ["Holes, whose edge lies at Γ: 0.70 mₑ in the ab plane and over 7500 along c, with a harmonic mean of 1.04. Their density-of-states mass, with all bands and valleys, is 1.43 mₑ. Two bands meet at the edge."]}, "run_times": {"this_property": ["r²SCAN+rVV10 single point with band energies, 6 runs (20 atoms, 27 k-points): from 17 s (bands at 19 k-points) to 3.1 min (bands at 320 k-points) on 16 vCPUs, summing to 7.5 min.", "BoltzTraP2, band interpolation and Boltzmann transport (20 atoms, 6 bands, 128 irreducible k-points): 5 s on 4 vCPUs (AMD EPYC).", "Together these used 2.0 vCPU-hours."]}}